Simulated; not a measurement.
{"formula": "Y3Ir2Ga", "space_group": "P4/mmm", "property": "Mössbauer parameters", "of": {"nucleus": "193Ir"}, "method": {"name": "r²SCAN", "program": "dft", "known_error": "These runs use's own PAW data, which differ from the ground state's."}, "notes": ["Spin–orbit coupling is left out, which can move the gradients at and beside Ir. In our tests it moved some heavy elements' by next to nothing, and Bi's in Bi₂Se₃ by over half."], "caution": "The crystal's structure or ground state is in some doubt; see the notes after the results.", "values": {"sites": {"Ir": {"isomer_shift_mm_per_s": 1.44, "quadrupole_splitting_mm_per_s": -0.77, "Vzz_1e21_V_per_m2": -4.98, "asymmetry": 0, "Vzz_axis": "along c"}}}, "structure": {"cell": {"a": 3.479, "c": 10.351}, "sites": [["Y", "1a", 0, 0, 0], ["Y", "2g", 0, 0, 0.321], ["Ir", "2h", 0.5, 0.5, 0.1647], ["Ga", "1d", 0.5, 0.5, 0.5]], "relaxed_in": "r²SCAN", "starting_structure": "a guess, made by putting other elements into a known structure and scaling its cell"}, "ground_state": {"method": "r²SCAN", "program": "dft", "energy_above_hull_meV_per_atom": 79, "magnetic_order": "none"}, "notes_on_the_results": {"notes": ["The parameters are for atoms at rest. Velocities are for the γ ray of 73 keV. The splitting has the sign of eQVzz, for the ground level's tabulated quadrupole moment Q of +751 mb (Stone, IAEA, INDC(NDS)-0833, 2021).", "By Löwdin's projections in the DFT code, Ir's d orbitals hold 8.13 electrons, and dxy + dx²−y² − (dxz + dyz)/2 − dz² is +0.02, with z along the axis of Vzz. These counts move charge from anions to cations, so they compare only between sites with like neighbours, and to about 0.03 electron. A positive imbalance makes Vzz more positive, but uneven p orbitals, which aren't counted, often outweigh it.", "The isomer shift is against Ir metal, from the density at the nucleus by a straight line that is fitted to the measured shifts of 7 sites. So few sites make the known error itself unsure, and five of them are complex ions, which we calculated in salts of our own choice.", "The remaining notes are on the crystal's structure and ground state.", "The crystal's relaxation moved far from the starting structure."]}, "run_times": {"this_property": ["r²SCAN single point with electric field gradients (6 atoms, 3,240 k-points): 83 s on 4 vCPUs (Intel Xeon).", "r²SCAN single point with electric field gradients on a coarser k-mesh as a check (6 atoms, 1,452 k-points): 26 s on 4 vCPUs (Intel Xeon).", "r²SCAN single point (6 atoms, 726 k-points): 14 s on 4 vCPUs (AMD EPYC).", "Together these used 8.2 vCPU-minutes."]}}